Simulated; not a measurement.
{"formula": "Pd3P2S8", "space_group": "P-3m1", "property": "point defect", "of": {"defect": "Br on S's site", "site": ["S", "2d", "1/3", "2/3", 0.5972]}, "method": {"name": "HSE06 supercell at one k-point, with the atoms held where r²SCAN+rVV10 left them after a search in PBEsol, and corrected for its size", "program": "VASP 6.6.1, with our DFT code for the band gap and the permittivities, and pydefect 0.10.1 for the correction", "known_error": "Twenty donors' levels were 0.13 eV from measured ones on average, but the eight deeper than 0.1 eV were 0.3 off and the worst 1.2."}, "notes": ["Only the nearest neighbours are listed, so longer bonds may be left out.", "In such a compound of Pd, HSE06's gap may be too wide as well as too narrow, and the levels' depths err with it.", "The remaining notes are on the crystal's structure and ground state.", "The gap in r²SCAN+rVV10 is typically 20 to 30% too narrow, by our tests."], "caution": "Some of these results are doubtful; see the notes after them.", "values": {"host_band_gap_eV": 2.6, "stable_charges": [1, -1], "further_charges_may_be_stable": true, "transition_levels": [{"charges": "+1/-1", "above_valence_band_eV": 1.96, "below_conduction_band_eV": 0.63}]}, "structure": {"cell": {"a": 6.882, "c": 7.242}, "sites": [["Pd", "3e", 0.5, 0, 0], ["P", "2d", "1/3", "2/3", 0.3333], ["S", "2d", "1/3", "2/3", 0.5972], ["S", "6i", 0.1794, 0.8206, 0.1872]], "relaxed_in": "r²SCAN+rVV10", "starting_structure": "a measured one from the Crystallography Open Database"}, "ground_state": {"method": "r²SCAN+rVV10", "program": "our DFT code", "energy_above_hull_meV_per_atom": 0, "magnetic_order": "none"}, "notes_on_the_results": {"notes": ["Charges from +1 to −1 were calculated, in a supercell of 52 atoms whose images lie 10.0 Å apart. There, at one mean-value k-point, away from Γ, VASP relaxed ten defect structures with PBEsol, and then, with r²SCAN+rVV10, the best at each charge that the defect held. A relaxation stops, often at its first step in the second functional, once it is predicted to gain under 4 meV more in the first or 8 meV in the second, and that gain is counted. One that runs out of steps may have up to 50 meV left. The size correction (after Kumagai and Oba) uses a static permittivity of 6.9 to 8.1 by axis. Of two sites it is on the one that is lowest at a charge of +1, by 0.77 eV in PBEsol. Its other charges were started only there, and on another site its levels may differ.", "VASP then ran HSE06 on four of the defect's structures and on the perfect cell, with the atoms held. Those are the states that were stable in r²SCAN or might become so, and the hybrid hasn't tested any other charge. The valence-band top is the perfect cell's highest level, moved by r²SCAN's step from its k-point to the true top, and the gap of 2.6 eV is HSE06's by our DFT code.", "As the Fermi level rises through the gap, the defect's charge goes from +1 to −1. (+1/−1) lies 1.96 eV above the valence-band top and 0.63 eV below the conduction-band bottom. It takes more than one electron at once, but there the charge 0 lies 0.05 eV higher, so near that a negative U isn't shown.", "Counting from the valence-band top, the study from r²SCAN+rVV10's energies, in the same gap, has (+1/−1) at 1.88 eV.", "At a charge of +1, it has 1 P at 2.17 Å, where S had 1 P at 1.91 Å. At a charge of −1, it has 1 P at 2.53 Å and 1 Pd at 3.12 Å, where S had 1 P at 1.91 Å, and lies 0.8 Å off the site, and one S atom has moved 0.8 Å away from the defect's site."]}, "run_times": {"this_property": ["Our DFT code, r²SCAN single point, 2 runs (13 atoms): 10 s (48 k-points) and 12 s (144 k-points) on 4 vCPUs (AMD EPYC).", "Our DFT code, r²SCAN single point with band energies, 3 runs (13 atoms): from 9 s (48 k-points, bands at 19 k-points) to 13 s (48 k-points, bands at 40 k-points) on 4 vCPUs (AMD EPYC), summing to 33 s.", "Our DFT code, HSE06 single point (13 atoms, 48 k-points): 34 s on 16 vCPUs (AMD EPYC).", "Our DFT code, r²SCAN DFPT Γ-point phonons, permittivity and Born charges with their ground state (13 atoms, 4×4×4 k-mesh, further k-points of its own for the field's response): 40 s on 16 vCPUs (AMD EPYC).", "pydefect, finite-size charge corrections, 14 runs: 2 to 3 s each on 4 vCPUs, summing to 29 s.", "Its runs, timed or not, include those on the perfect crystal, and the semilocal search for the defect's structures."]}}